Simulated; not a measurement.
{"formula": "Cs2NaSnSb2", "space_group": "Ibam", "property": "Mössbauer parameters", "of": {"nucleus": "119Sn"}, "method": {"name": "r²SCAN+rVV10", "program": "dft", "known_error": "In our tests its isomer shifts missed 27 measured ones by 0.12 mm/s on average, and its splittings were typically a quarter off, and too large for tin(II)."}, "notes": ["The parameters are for atoms at rest. Velocities are for the γ ray of 23.87 keV. The splitting has the sign of eQVzz, for the excited level's tabulated quadrupole moment Q of −132 mb (Stone, IAEA, INDC(NDS)-0833, 2021).", "The isomer shift is against CaSnO₃ or SnO₂, from the density at the nucleus by a straight line that is fitted to the measured shifts of 27 sites. How well it ranks similar crystals hasn't been tested.", "Spin–orbit coupling is left out, which can move the gradients at and beside Sn and Sb. In our tests it moved some heavy elements' by next to nothing, and Bi's in Bi₂Se₃ by over half."], "values": {"sites": {"Sn": {"isomer_shift_mm_per_s": 2.68, "quadrupole_splitting_mm_per_s": 0.02, "Vzz_1e21_V_per_m2": -0.26, "asymmetry": 0.21, "Vzz_axis": "along b"}}}, "structure": {"cell": {"a": 7.444, "b": 17.083, "c": 7.449}, "sites": [["Cs", "8j", 0.2353, 0.1723, 0], ["Na", "4a", 0, 0, 0.25], ["Sn", "4b", 0.5, 0, 0.25], ["Sb", "8j", 0.2281, 0.405, 0]], "relaxed_in": "r²SCAN+rVV10", "starting_structure": "a calculated one from the Open Quantum Materials Database"}, "ground_state": {"method": "r²SCAN+rVV10", "program": "dft", "energy_above_hull_meV_per_atom": 0, "magnetic_order": "none"}, "notes_on_the_results": {"notes": ["By Löwdin's projections, Sn's valence shell holds 1.60 s and 2.27 p electrons, of which the p orbital along the axis of Vzz holds 0.75 electrons, and the two across it 0.76 each on average. These counts move charge from anions to cations, so they compare only between sites with like neighbours, and to about 0.03 electron. In our tests an imbalance of under 0.2 electron followed the gradient poorly. In a few test crystals an s electron was worth about +3.6 mm/s of shift, and a p electron −0.4."]}, "run_times": {"this_property": ["r²SCAN+rVV10 single point with electric field gradients, 2 runs (12 atoms): 14 s (392 k-points) and 17 s (200 k-points) on 16 vCPUs.", "r²SCAN+rVV10 single point (12 atoms, 200 k-points): 27 s on 16 vCPUs (Intel Xeon).", "Together these used 15 vCPU-minutes."]}}